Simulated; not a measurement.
{"formula": "Sr2NiPt3Si4", "space_group": "P-4m2", "property": "relaxed structure and formation energy", "method": {"name": "r²SCAN", "program": "dft", "known_error": "On alloys and other crystals with few anions or none in our tests, it missed measured formation enthalpies by 0.05 eV per atom and volumes by 1.5% on average. Its competing phases and elements may have used any of our builds. Put on one zero, their energies agreed within 0.13 meV per atom in nine of ten, but about one magnetic run in fifty ended in another state."}, "notes": ["A learned potential took the relaxation's first steps, and DFT finished it. No distortion of lower symmetry was looked for, except any that an order of spins or orbitals brings, so the crystal may be unstable against one.", "The values with spin–orbit coupling rest on a further run, with no atom moved. All the others leave it out.", "The hull is built from a list of measured and predicted phases of these elements, in the same method. Most of those were relaxed by a learned potential and then loosely by DFT, which in a few left the potential's cell as it was.", "In our tests the cohesive energies of 22 transition metals missed by 0.4 eV per atom on average, and a compound carries its elements' errors in proportion.", "The states at the Fermi level are averaged over about 0.1 eV.", "A label such as Pt1 counts that element's sites, in the structure's order.", "The formation energy is relative to fcc Sr (ferromagnetic in r²SCAN, unlike the real metal; the moments lower that metal by about 8 meV per Sr atom), ferromagnetic fcc Ni, fcc Pt and diamond Si.", "Our list of phases has no other structure of this formula, so none was compared."], "structure": {"cell": {"a": 4.247, "c": 9.926}, "sites": [["Sr", "2g", 0, 0.5, 0.2501], ["Ni", "1a", 0, 0, 0], ["Pt", "1b", 0.5, 0.5, 0], ["Pt", "2g", 0, 0.5, 0.6241], ["Si", "1c", 0.5, 0.5, 0.5], ["Si", "1d", 0, 0, 0.5], ["Si", "2g", 0, 0.5, 0.8804]], "relaxed_in": "r²SCAN", "before_relaxation": {"source": "a calculated one from the Alexandria database", "space_group": "P-4m2", "cell": {"a": 4.263, "c": 10.041}, "sites": [["Sr", "2g", 0, 0.5, 0.2503], ["Ni", "1a", 0, 0, 0], ["Pt", "1b", 0.5, 0.5, 0], ["Pt", "2g", 0, 0.5, 0.6249], ["Si", "1c", 0.5, 0.5, 0.5], ["Si", "1d", 0, 0, 0.5], ["Si", "2g", 0, 0.5, 0.8797]]}}, "values": {"formation_energy_eV_per_atom": -0.873, "energy_above_hull_meV_per_atom": 52, "cohesive_energy_eV_per_atom": 5.27, "band_gap_eV": 0.0, "states_at_fermi_level_per_eV_per_atom": 0.46, "unenhanced_sommerfeld_coefficient_mJ_per_K2_per_mol_of_atoms": 1.09, "density_g_per_cm3": 8.64, "volume_Å3_per_atom": 17.9, "magnetic_order": "none", "formation_energy_with_spin_orbit_eV_per_atom": -0.865, "band_gap_with_spin_orbit_eV": 0.0, "states_at_fermi_level_with_spin_orbit_per_eV_per_atom": 0.47, "dimensions_of_bonding": 3, "is_polar": false, "nearest_neighbours_Å": {"Ni–Si": 2.43, "Pt–Si": 2.43, "Sr–Pt": 3.25}, "neighbours": {"Sr": "6 Pt (4 at 3.25 and 2 at 3.27 Å), 8 Si (4 at 3.26 and 4 at 3.27 Å) and 2 Ni at 3.27 Å [1 more Si at 3.67 Å]", "Ni": "4 Si at 2.43 Å, 4 Pt at 3.00 Å and 4 Sr at 3.27 Å", "Pt1": "4 Si at 2.43 Å, 4 Ni at 3.00 Å and 4 Sr at 3.27 Å", "Pt2": "5 Si (4 at 2.45 and 1 at 2.54 Å) and 4 Sr at 3.25 Å", "Si1 and Si2": "4 Pt at 2.45 Å, 4 Si at 3.00 Å and 4 Sr at 3.26 Å", "Si3": "2 Ni at 2.43 Å, 3 Pt (2 at 2.43 and 1 at 2.54 Å) and 4 Sr at 3.27 Å [1 more Sr at 3.67 Å]"}, "shortest_distances_of_other_pairs_Å": {"Pt–Pt": 3.88}, "lowest_mixture_of_other_formulas": [{"formula": "SrPt2Si2", "space_group": "C2/c", "share_of_atoms": 0.5, "formation_energy_eV_per_atom": -1.004, "structure_is_from": "our own calculations"}, {"formula": "SrPtSi", "space_group": "P2_13", "share_of_atoms": 0.3, "formation_energy_eV_per_atom": -1.095, "structure_is_from": "the Materials Project"}, {"formula": "NiSi", "space_group": "Pnma", "share_of_atoms": 0.2, "formation_energy_eV_per_atom": -0.475, "structure_is_from": "the Materials Project"}], "energy_above_that_mixture_meV_per_atom": 52}, "notes_on_the_results": {"notes": ["No lower state came from starting with parallel or opposed spins."]}, "run_times": {"relaxation_and_ground_state": ["The learned potential PET-OMat, first guess at the structure, which DFT may not use (10 atoms): 10 s on 4 vCPUs (AMD EPYC).", "r²SCAN single point, 9 runs (10 atoms): from 12 s (192 k-points, light settings) to 23 s (486 k-points) on 4 vCPUs (AMD EPYC), summing to 2.6 min.", "r²SCAN single point, 3 runs (20 atoms, spin-polarised, light settings): from 16 s (98 k-points) to 28 s (128 k-points) on 16 vCPUs (AMD EPYC), summing to 61 s.", "r²SCAN relaxation (10 atoms, 216 k-points, 5 steps): 24 s on 4 vCPUs (AMD EPYC).", "r²SCAN relaxation (10 atoms, 486 k-points, 4 steps): 15 s on 16 vCPUs (AMD EPYC).", "r²SCAN single point with band energies (10 atoms, 256 k-points, bands at 126 k-points): 14 s on 16 vCPUs (AMD EPYC).", "r²SCAN single point with density of states (10 atoms, 147 k-points, 1,176-point k-mesh for the density of states): 22 s on 4 vCPUs (AMD EPYC).", "r²SCAN+SOC single point with density of states (10 atoms, 147 k-points, 1,176-point k-mesh for the density of states): 33 s on 16 vCPUs (AMD EPYC).", "Together these used 47 vCPU-minutes."]}}